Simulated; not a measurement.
{"formula": "W7MoSe16", "space_group": "P-6m2", "property": "point defect", "of": {"defect": "Mo on W's site", "site": ["W", "3j", 0.5, 0.5, 0]}, "method": {"name": "HSE06 supercell at one k-point, with the atoms held where r²SCAN+rVV10 left them after a search in PBEsol, and corrected for its size", "program": "VASP 6.6.1, with our DFT code for the band gap and the permittivities, and pydefect 0.10.1 for the correction", "known_error": "This sort of defect wasn't checked systematically, but donors' levels deeper than 0.1 eV were 0.3 eV from measured ones on average, and anion vacancies' 0.5 eV."}, "notes": ["Charges from +2 to −2 were calculated, in a supercell of 72 atoms whose images lie 11.4 Å apart. There, at one mean-value k-point, away from Γ, VASP relaxed 14 defect structures with PBEsol, and then, with r²SCAN+rVV10, the best at each charge that the defect held. A relaxation stops, often at its first step in the second functional, once it is predicted to gain under 4 meV more in the first or 8 meV in the second, and that gain is counted. One that runs out of steps may have up to 50 meV left. The size correction (after Kumagai and Oba) uses a static permittivity of 6.4 to 14.8 by axis. Of three sites it is on the one that is lowest at a charge of 0, by 0.00 and 0.01 eV in PBEsol. Its other charges were started only there, and on another site its levels may differ.", "Where Mo has a partly filled d or f shell, its levels are less sure, since its structures and spins are r²SCAN's, and a hybrid too can misplace such a shell.", "An electron that might trap itself beside it wasn't sought. Only the nearest neighbours are listed, so longer bonds may be left out."], "caution": "The crystal's structure or ground state is in some doubt; see the notes after the results.", "values": {"host_band_gap_eV": 1.48, "stable_charges": [0], "transition_levels": []}, "structure": {"cell": {"a": 6.602, "c": 13.143}, "sites": [["W", "1a", 0, 0, 0], ["W", "3j", 0.5, 0.5, 0], ["W", "3k", 0.8327, 0.1673, 0.5], ["Mo", "1d", "1/3", "2/3", 0.5], ["Se", "2g", 0, 0, 0.3737], ["Se", "2h", "1/3", "2/3", 0.1267], ["Se", "6n", 0.5001, 0.4999, 0.3734], ["Se", "6n", 0.8333, 0.1667, 0.1267]], "relaxed_in": "r²SCAN+rVV10", "starting_structure": "an ordered model of a disordered alloy, made by putting other elements into a structure from the Materials Project or the Crystallography Open Database and relaxing it with the learned potential PET-OMat"}, "ground_state": {"method": "r²SCAN+rVV10", "program": "our DFT code", "energy_above_hull_meV_per_atom": 0, "magnetic_order": "none"}, "notes_on_the_results": {"notes": ["VASP then ran HSE06 on one of the defect's structures and on the perfect cell, with the atoms held. Those are the states that were stable in r²SCAN or might become so, and the hybrid hasn't tested any other charge. The valence-band top is the perfect cell's highest level, moved by r²SCAN's step from its k-point to the true top, and the gap of 1.5 eV is HSE06's by our DFT code. These values leave out spin–orbit coupling, which narrows the ground state's gap by 0.07 eV.", "The defect is neutral at every Fermi level, with no level found in the gap. No positive state was found to be stable in the gap. No negative state was found to be stable in the gap.", "Counting from the valence-band top, the study from r²SCAN+rVV10's energies, in the same gap, has no level in the gap.", "At a charge of 0, it has 6 Se at 2.53 Å, where W had 6 Se at 2.53 Å.", "The remaining notes are on the crystal's structure and ground state.", "At its size, the gap in r²SCAN+rVV10 is typically 20 to 40% too narrow, by our tests, and can be under half the real one."]}, "run_times": {"this_property": ["Our DFT code, r²SCAN single point, 2 runs (24 atoms): 18 s (32 k-points) and 41 s (108 k-points) on 4 vCPUs (AMD EPYC 9R45).", "Our DFT code, r²SCAN single point with band energies (24 atoms, 32 k-points, bands at 40 k-points): 27 s on 16 vCPUs (AMD EPYC).", "Our DFT code, r²SCAN single point with band energies, 3 runs (24 atoms): from 33 s (32 k-points, bands at 8 k-points) to 36 s (75 k-points, bands at 4 k-points) on 4 vCPUs (AMD EPYC), summing to 1.7 min.", "Our DFT code, HSE06 single point with band energies (24 atoms, 32 k-points, bands at 2 k-points): 2.4 min on 32 vCPUs (AMD EPYC).", "Our DFT code, r²SCAN DFPT Γ-point phonons, permittivity and Born charges with their ground state (24 atoms, 75 k-points, further k-points of its own for the field's response): 4.9 min on 16 vCPUs (AMD EPYC).", "pydefect, finite-size charge corrections, 11 runs: 3 s each on 4 vCPUs (AMD EPYC), summing to 33 s.", "Its runs, timed or not, include those on the perfect crystal, and the semilocal search for the defect's structures."]}}